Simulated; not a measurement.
{"series": "Core levels after adsorption of trimethylsilyl compounds, Me3SiX, on bare NiSi(010), in the setting Pnma, whose b is the shortest axis", "what_changes": "the group X", "about": "These values are gathered from the members' own records, and the series may have further members that aren't given here. A pair of members is compared in the methods that have both. The methods disagree on it if two put it in opposite orders, each by more than any stated margin, and it's otherwise too close to tell if one is within that margin. Signs are counted likewise. A percentage is null where the mean size is within the margin. Agreement between methods doesn't show that they're right.", "quantities": [{"quantity": "Si 2p3/2 binding energy from the Fermi level, in eV", "methods_and_checks": ["Plane-wave PAW DFT in VASP 6.6.1, as the difference of total energies with and without a core hole, corrected on a surface for the hole's periodic images. Each functional takes the same structure, which r²SCAN+rVV10 in our DFT code relaxed, mostly from a learned potential's proposal. Each element's binding energies are tied to one measured line, so the functionals' agreement on their size shows little, and it's their changes between members that test them. The runs have a frozen core, and on our test molecules r²SCAN's 2p shifts of Al, Si, P and S were on average 6 to 7% larger than all-electron PySCF's, by up to 0.6 eV, and some metals' were off by as large a share or more. A small shift whose initial- and final-state parts nearly cancel can be off by a larger one. A member with unlike atoms of an element gives the sort that its note names. Unless the quantity names an element, that atom can be of another element from one member to the next, as the one that binds comes first. Outside metals each face has its own zero, its vacuum level, so a change of binding energy between faces includes that of their potentials, and spectra wouldn't show it as it stands. Members can differ in their site and coverage, and their own records have the known errors."], "members": [{"member": "SiHMe3", "note": "2p3/2 of Si in SiHMe3, bonded to H and 3 C; its sort is unchecked against measurements", "r²SCAN": 100.44, "RPBE": 100.44, "PBEsol": 100.41}, {"member": "SiMe3Cl", "note": "2p3/2 of Si in SiMe3Cl, bonded to 3 C and Cl; its own record has a doubt; its sort is unchecked against measurements. With a hole in every cell the work function is under 2 eV, so the species probably draws too many electrons.", "r²SCAN": 101.58, "RPBE": 101.51, "PBEsol": 101.46}, {"member": "SiMe3(OH)", "note": "2p3/2 of Si in SiMe3(OH), bonded to O and 3 C; its own record has a doubt; its sort is unchecked against measurements. With a hole in every cell the work function is under 2 eV, so the species probably draws too many electrons.", "r²SCAN": 102.02, "RPBE": 101.98, "PBEsol": 101.9}, {"member": "SiMe3(OMe)", "note": "2p3/2 of Si in SiMe3(OMe), bonded to O and 3 C; its own record has a doubt; its sort is unchecked against measurements. With a hole in every cell the work function is under 2 eV, so the species probably draws too many electrons.", "r²SCAN": 102.17, "RPBE": 102.09, "PBEsol": 102.03}, {"member": "SiMe3(NMe2)", "note": "2p3/2 of Si in SiMe3(NMe2), bonded to 3 C and N; its own record has a doubt; its sort is unchecked against measurements. With a hole in every cell the work function is under 2 eV, so the species probably draws too many electrons.", "r²SCAN": 101.76, "RPBE": 101.71, "PBEsol": 101.66}, {"member": "SiMe3(NHSiMe3)", "note": "2p3/2 of Si in SiMe3(NHSiMe3), bonded to 3 C and N; its sort is unchecked against measurements", "r²SCAN": 101.66, "RPBE": 101.62, "PBEsol": 101.56}], "agreement": {"margin": 0.1, "all methods": {"on_each_member's_sign": {"agree": 6, "disagree": 0}, "on_each_pair's_order": {"agree": 13, "disagree": 0, "too_close_to_tell": 2}}, "RPBE against r²SCAN": {"on_each_member's_sign": {"agree": 6, "disagree": 0}, "on_each_pair's_order": {"agree": 13, "disagree": 0, "too_close_to_tell": 2}, "mean_difference": -0.0467, "mean_absolute_difference_as_percent_of_the_mean_size": 0.0, "mean_absolute_difference_in_changes_between_members_as_percent_of_their_mean_size": 5.0}, "PBEsol against r²SCAN": {"on_each_member's_sign": {"agree": 6, "disagree": 0}, "on_each_pair's_order": {"agree": 13, "disagree": 0, "too_close_to_tell": 2}, "mean_difference": -0.102, "mean_absolute_difference_as_percent_of_the_mean_size": 0.1, "mean_absolute_difference_in_changes_between_members_as_percent_of_their_mean_size": 6.3}}}, {"quantity": "shift of the named atom's line from the free molecule's, in eV", "methods_and_checks": ["Plane-wave PAW DFT in VASP 6.6.1, as the difference of total energies with and without a core hole, corrected on a surface for the hole's periodic images. Each functional takes the same structure, which r²SCAN+rVV10 in our DFT code relaxed, mostly from a learned potential's proposal. Each element's binding energies are tied to one measured line, so the functionals' agreement on their size shows little, and it's their changes between members that test them. The runs have a frozen core, and on our test molecules r²SCAN's 2p shifts of Al, Si, P and S were on average 6 to 7% larger than all-electron PySCF's, by up to 0.6 eV, and some metals' were off by as large a share or more. A small shift whose initial- and final-state parts nearly cancel can be off by a larger one. A member with unlike atoms of an element gives the sort that its note names. Unless the quantity names an element, that atom can be of another element from one member to the next, as the one that binds comes first. Outside metals each face has its own zero, its vacuum level, so a change of binding energy between faces includes that of their potentials, and spectra wouldn't show it as it stands. Members can differ in their site and coverage, and their own records have the known errors."], "members": [{"member": "SiHMe3", "note": "2p3/2 of Si in SiHMe3, bonded to H and 3 C; counted from free SiHMe3's Si bonded to H and 3 C; its sort is unchecked against measurements", "r²SCAN": -0.81, "RPBE": -0.94, "PBEsol": -0.86}, {"member": "SiMe3Cl", "note": "2p3/2 of Si in SiMe3Cl, bonded to 3 C and Cl; counted from free SiMe3Cl's Si bonded to 3 C and Cl; its own record has a doubt; its sort is unchecked against measurements. With a hole in every cell the work function is under 2 eV, so the species probably draws too many electrons.", "r²SCAN": -0.62, "RPBE": -0.76, "PBEsol": -0.7}, {"member": "SiMe3(OH)", "note": "2p3/2 of Si in SiMe3(OH), bonded to O and 3 C; counted from free SiMe3(OH)'s Si bonded to O and 3 C; its own record has a doubt; its sort is unchecked against measurements. With a hole in every cell the work function is under 2 eV, so the species probably draws too many electrons.", "r²SCAN": 0.27, "RPBE": 0.14, "PBEsol": 0.17}, {"member": "SiMe3(OMe)", "note": "2p3/2 of Si in SiMe3(OMe), bonded to O and 3 C; counted from free SiMe3(OMe)'s Si bonded to O and 3 C; its own record has a doubt; its sort is unchecked against measurements. With a hole in every cell the work function is under 2 eV, so the species probably draws too many electrons.", "r²SCAN": 0.58, "RPBE": 0.4, "PBEsol": 0.45}, {"member": "SiMe3(NMe2)", "note": "2p3/2 of Si in SiMe3(NMe2), bonded to 3 C and N; counted from free SiMe3(NMe2)'s Si bonded to N and 3 C; its own record has a doubt; its sort is unchecked against measurements. With a hole in every cell the work function is under 2 eV, so the species probably draws too many electrons.", "r²SCAN": 0.63, "RPBE": 0.47, "PBEsol": 0.53}, {"member": "SiMe3(NHSiMe3)", "note": "2p3/2 of Si in SiMe3(NHSiMe3), bonded to 3 C and N; counted from free SiMe3(NHSiMe3)'s Si bonded to N and 3 C; its sort is unchecked against measurements", "r²SCAN": 0.48, "RPBE": 0.35, "PBEsol": 0.4}], "agreement": {"margin": 0.1, "all methods": {"on_each_member's_sign": {"agree": 6, "disagree": 0}, "on_each_pair's_order": {"agree": 13, "disagree": 0, "too_close_to_tell": 2}}, "RPBE against r²SCAN": {"on_each_member's_sign": {"agree": 6, "disagree": 0}, "on_each_pair's_order": {"agree": 13, "disagree": 0, "too_close_to_tell": 2}, "mean_difference": -0.145, "mean_absolute_difference_as_percent_of_the_mean_size": 25.7, "mean_absolute_difference_in_changes_between_members_as_percent_of_their_mean_size": 3.2}, "PBEsol against r²SCAN": {"on_each_member's_sign": {"agree": 6, "disagree": 0}, "on_each_pair's_order": {"agree": 13, "disagree": 0, "too_close_to_tell": 2}, "mean_difference": -0.09, "mean_absolute_difference_as_percent_of_the_mean_size": 15.9, "mean_absolute_difference_in_changes_between_members_as_percent_of_their_mean_size": 4.4}}}, {"quantity": "C 1s binding energy from the Fermi level, in eV", "methods_and_checks": ["Plane-wave PAW DFT in VASP 6.6.1, as the difference of total energies with and without a core hole, corrected on a surface for the hole's periodic images. Each functional takes the same structure, which r²SCAN+rVV10 in our DFT code relaxed, mostly from a learned potential's proposal. Each element's binding energies are tied to one measured line, so the functionals' agreement on their size shows little, and it's their changes between members that test them. The runs have a frozen core, and on our test molecules r²SCAN's 2p shifts of Al, Si, P and S were on average 6 to 7% larger than all-electron PySCF's, by up to 0.6 eV, and some metals' were off by as large a share or more. A small shift whose initial- and final-state parts nearly cancel can be off by a larger one. A member with unlike atoms of an element gives the sort that its note names. Unless the quantity names an element, that atom can be of another element from one member to the next, as the one that binds comes first. Outside metals each face has its own zero, its vacuum level, so a change of binding energy between faces includes that of their potentials, and spectra wouldn't show it as it stands. Members can differ in their site and coverage, and their own records have the known errors."], "members": [{"member": "SiHMe3", "note": "1s of C in SiHMe3, bonded to 3 H and Si; its own record has a doubt; its sort is unchecked against measurements. With a hole in every cell the work function is under 2 eV, so the species probably draws too many electrons.", "r²SCAN": 284.48, "RPBE": 284.57, "PBEsol": 284.5}, {"member": "SiMe3Cl", "note": "1s of C in SiMe3Cl, bonded to 3 H and Si; its own record has a doubt; its sort is unchecked against measurements. With a hole in every cell the work function is under 2 eV, so the species probably draws too many electrons.", "r²SCAN": 284.55, "RPBE": 284.61, "PBEsol": 284.55}, {"member": "SiMe3(OH)", "note": "1s of C in SiMe3(OH), bonded to 3 H and Si; its own record has a doubt; its sort is unchecked against measurements. With a hole in every cell the work function is under 2 eV, so the species probably draws too many electrons.", "r²SCAN": 284.72, "RPBE": 284.77, "PBEsol": 284.69}, {"member": "SiMe3(OMe)", "note": "1s of C in SiMe3(OMe), bonded to 3 H and O; its sort is unchecked against measurements", "r²SCAN": 286.89, "RPBE": 286.77, "PBEsol": 286.72}, {"member": "SiMe3(NMe2)", "note": "1s of C in SiMe3(NMe2), bonded to 3 H and N; its sort is unchecked against measurements", "r²SCAN": 285.95, "RPBE": 285.89, "PBEsol": 285.85}, {"member": "SiMe3(NHSiMe3)", "note": "1s of C in SiMe3(NHSiMe3), bonded to 3 H and Si; its sort is unchecked against measurements", "r²SCAN": 284.09, "RPBE": 284.11, "PBEsol": 284.09}], "agreement": {"margin": 0.1, "all methods": {"on_each_member's_sign": {"agree": 6, "disagree": 0}, "on_each_pair's_order": {"agree": 14, "disagree": 0, "too_close_to_tell": 1}}, "RPBE against r²SCAN": {"on_each_member's_sign": {"agree": 6, "disagree": 0}, "on_each_pair's_order": {"agree": 14, "disagree": 0, "too_close_to_tell": 1}, "mean_difference": 0.00667, "mean_absolute_difference_as_percent_of_the_mean_size": 0.0, "mean_absolute_difference_in_changes_between_members_as_percent_of_their_mean_size": 7.8}, "PBEsol against r²SCAN": {"on_each_member's_sign": {"agree": 6, "disagree": 0}, "on_each_pair's_order": {"agree": 14, "disagree": 0, "too_close_to_tell": 1}, "mean_difference": -0.0467, "mean_absolute_difference_as_percent_of_the_mean_size": 0.0, "mean_absolute_difference_in_changes_between_members_as_percent_of_their_mean_size": 6.9}}}, {"quantity": "shift from the substrate's own line, of a surface atom that the species has changed, in eV", "methods_and_checks": ["Plane-wave PAW DFT in VASP 6.6.1, as the difference of total energies with and without a core hole, corrected on a surface for the hole's periodic images. Each functional takes the same structure, which r²SCAN+rVV10 in our DFT code relaxed, mostly from a learned potential's proposal. Each element's binding energies are tied to one measured line, so the functionals' agreement on their size shows little, and it's their changes between members that test them. The runs have a frozen core, and on our test molecules r²SCAN's 2p shifts of Al, Si, P and S were on average 6 to 7% larger than all-electron PySCF's, by up to 0.6 eV, and some metals' were off by as large a share or more. A small shift whose initial- and final-state parts nearly cancel can be off by a larger one. A member with unlike atoms of an element gives the sort that its note names. Unless the quantity names an element, that atom can be of another element from one member to the next, as the one that binds comes first. Outside metals each face has its own zero, its vacuum level, so a change of binding energy between faces includes that of their potentials, and spectra wouldn't show it as it stands. Members can differ in their site and coverage, and their own records have the known errors."], "members": [{"member": "SiHMe3", "note": "2p3/2 of surface Ni bonded to H and 4 Si; its sort is unchecked against measurements", "r²SCAN": -0.66, "RPBE": -0.64, "PBEsol": -0.62}, {"member": "SiMe3Cl", "note": "2p3/2 of surface Ni bonded to 4 Si, and to Cl of the species; its sort is unchecked against measurements", "r²SCAN": -0.89, "RPBE": -0.87, "PBEsol": -0.85}, {"member": "SiMe3(OH)", "note": "2p3/2 of surface Si bonded to 4 Ni and Si, and to O of the species; its sort is unchecked against measurements", "r²SCAN": 0.51, "RPBE": 0.45, "PBEsol": 0.45}, {"member": "SiMe3(OMe)", "note": "2p3/2 of surface Si bonded to 4 Ni and Si, and to O of the species; its sort is unchecked against measurements", "r²SCAN": 0.55, "RPBE": 0.48, "PBEsol": 0.49}, {"member": "SiMe3(NMe2)", "note": "2p3/2 of surface Si bonded to 4 Ni and Si, and to N of the species; its sort is unchecked against measurements", "r²SCAN": 0.32, "RPBE": 0.27, "PBEsol": 0.29}, {"member": "SiMe3(NHSiMe3)", "note": "2p3/2 of surface Si bonded to 4 Ni and Si, and to N of the species; its sort is unchecked against measurements", "r²SCAN": 0.42, "RPBE": 0.35, "PBEsol": 0.38}], "agreement": {"margin": 0.1, "all methods": {"on_each_member's_sign": {"agree": 6, "disagree": 0}, "on_each_pair's_order": {"agree": 12, "disagree": 0, "too_close_to_tell": 3}}, "RPBE against r²SCAN": {"on_each_member's_sign": {"agree": 6, "disagree": 0}, "on_each_pair's_order": {"agree": 12, "disagree": 0, "too_close_to_tell": 3}, "mean_difference": -0.035, "mean_absolute_difference_as_percent_of_the_mean_size": 8.7, "mean_absolute_difference_in_changes_between_members_as_percent_of_their_mean_size": 6.8}, "PBEsol against r²SCAN": {"on_each_member's_sign": {"agree": 6, "disagree": 0}, "on_each_pair's_order": {"agree": 12, "disagree": 0, "too_close_to_tell": 3}, "mean_difference": -0.0183, "mean_absolute_difference_as_percent_of_the_mean_size": 8.1, "mean_absolute_difference_in_changes_between_members_as_percent_of_their_mean_size": 7.5}}}, {"quantity": "O 1s binding energy from the Fermi level, in eV", "methods_and_checks": ["Plane-wave PAW DFT in VASP 6.6.1, as the difference of total energies with and without a core hole, corrected on a surface for the hole's periodic images. Each functional takes the same structure, which r²SCAN+rVV10 in our DFT code relaxed, mostly from a learned potential's proposal. Each element's binding energies are tied to one measured line, so the functionals' agreement on their size shows little, and it's their changes between members that test them. The runs have a frozen core, and on our test molecules r²SCAN's 2p shifts of Al, Si, P and S were on average 6 to 7% larger than all-electron PySCF's, by up to 0.6 eV, and some metals' were off by as large a share or more. A small shift whose initial- and final-state parts nearly cancel can be off by a larger one. A member with unlike atoms of an element gives the sort that its note names. Unless the quantity names an element, that atom can be of another element from one member to the next, as the one that binds comes first. Outside metals each face has its own zero, its vacuum level, so a change of binding energy between faces includes that of their potentials, and spectra wouldn't show it as it stands. Members can differ in their site and coverage, and their own records have the known errors."], "members": [{"member": "SiMe3(OH)", "note": "1s of O in SiMe3(OH), bonded to H and Si, and to Si of the surface; its sort is unchecked against measurements", "r²SCAN": 533.46, "RPBE": 533.37, "PBEsol": 533.43}, {"member": "SiMe3(OMe)", "note": "1s of O in SiMe3(OMe), bonded to C and Si, and to Si of the surface; its sort is unchecked against measurements", "r²SCAN": 533.86, "RPBE": 533.75, "PBEsol": 533.85}], "agreement": {"margin": 0.1, "all methods": {"on_each_member's_sign": {"agree": 2, "disagree": 0}, "on_each_pair's_order": {"agree": 1, "disagree": 0}}, "RPBE against r²SCAN": {"on_each_member's_sign": {"agree": 2, "disagree": 0}, "on_each_pair's_order": {"agree": 1, "disagree": 0}, "mean_difference": -0.1, "mean_absolute_difference_as_percent_of_the_mean_size": 0.0, "mean_absolute_difference_in_changes_between_members_as_percent_of_their_mean_size": 5.0}, "PBEsol against r²SCAN": {"on_each_member's_sign": {"agree": 2, "disagree": 0}, "on_each_pair's_order": {"agree": 1, "disagree": 0}, "mean_difference": -0.02, "mean_absolute_difference_as_percent_of_the_mean_size": 0.0, "mean_absolute_difference_in_changes_between_members_as_percent_of_their_mean_size": 5.0}}}, {"quantity": "N 1s binding energy from the Fermi level, in eV", "methods_and_checks": ["Plane-wave PAW DFT in VASP 6.6.1, as the difference of total energies with and without a core hole, corrected on a surface for the hole's periodic images. Each functional takes the same structure, which r²SCAN+rVV10 in our DFT code relaxed, mostly from a learned potential's proposal. Each element's binding energies are tied to one measured line, so the functionals' agreement on their size shows little, and it's their changes between members that test them. The runs have a frozen core, and on our test molecules r²SCAN's 2p shifts of Al, Si, P and S were on average 6 to 7% larger than all-electron PySCF's, by up to 0.6 eV, and some metals' were off by as large a share or more. A small shift whose initial- and final-state parts nearly cancel can be off by a larger one. A member with unlike atoms of an element gives the sort that its note names. Unless the quantity names an element, that atom can be of another element from one member to the next, as the one that binds comes first. Outside metals each face has its own zero, its vacuum level, so a change of binding energy between faces includes that of their potentials, and spectra wouldn't show it as it stands. Members can differ in their site and coverage, and their own records have the known errors."], "members": [{"member": "SiMe3(NMe2)", "note": "1s of N in SiMe3(NMe2), bonded to 2 C and Si, and to Si of the surface; its sort is unchecked against measurements", "r²SCAN": 400.31, "RPBE": 400.28, "PBEsol": 400.37}, {"member": "SiMe3(NHSiMe3)", "note": "1s of N in SiMe3(NHSiMe3), bonded to H and 2 Si, and to Si of the surface; its sort is unchecked against measurements", "r²SCAN": 399.51, "RPBE": 399.45, "PBEsol": 399.49}], "agreement": {"margin": 0.1, "all methods": {"on_each_member's_sign": {"agree": 2, "disagree": 0}, "on_each_pair's_order": {"agree": 1, "disagree": 0}}, "RPBE against r²SCAN": {"on_each_member's_sign": {"agree": 2, "disagree": 0}, "on_each_pair's_order": {"agree": 1, "disagree": 0}, "mean_difference": -0.045, "mean_absolute_difference_as_percent_of_the_mean_size": 0.0, "mean_absolute_difference_in_changes_between_members_as_percent_of_their_mean_size": 3.7}, "PBEsol against r²SCAN": {"on_each_member's_sign": {"agree": 2, "disagree": 0}, "on_each_pair's_order": {"agree": 1, "disagree": 0}, "mean_difference": 0.02, "mean_absolute_difference_as_percent_of_the_mean_size": 0.0, "mean_absolute_difference_in_changes_between_members_as_percent_of_their_mean_size": 10.0}}}]}